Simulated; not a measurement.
{"formula": "C24H24MnN6O8S2", "space_group": "P-1", "property": "magnetocrystalline anisotropy and orbital moments", "method": {"name": "r²SCAN with spin–orbit coupling, in the projected form, by second variation", "program": "dft", "known_error": "On insulators with first-row d³ or high-spin d⁵ ions in our tests, it missed the measured anisotropy by up to 0.35 meV per magnetic atom. On eight of those in the DFT code, second variation missed by up to 0.13 meV, which was half of that crystal's measured value, and gave the wrong sign for one with a tiny anisotropy. r²SCAN has no unique form for spins that can tilt. On 60 random magnets with small cells, in the DFT code but with older PAW data and coarser k-meshes, the spin–orbit part in its multicollinear form, which we trust less, differed from the projected form's by a median of 21%, and had the other sign for 6. In the projected form, second variation came within 10% of self-consistent runs for 56 of the 58 of those that had both."}, "notes": ["These values belong to the calculated collinear order, which may well not be the real one, and another order would have others.", "The anisotropy is for 0 K, and includes the dipolar energy.", "The remaining notes are on the crystal's structure and ground state.", "Without a U, the gap in r²SCAN+rVV10 of a compound with moments on an open d shell can be several times too narrow.", "r²SCAN+rVV10 can choose the wrong magnetic order, or give one to a crystal that really has none."], "caution": "Some of these results are doubtful; see the notes after them.", "structure": {"cell": {"a": 5.87, "b": 6.904, "c": 15.277, "alpha": 101.48, "beta": 99.14, "gamma": 96.32}, "sites": [["N", "2i", 0.1743, 0.7611, 0.5299], ["N", "2i", 0.2584, 0.2642, 0.0892], ["N", "2i", 0.3868, 0.7423, 0.5492], ["H", "2i", 0.0554, 0.3675, 0.2326], ["H", "2i", 0.1772, 0.3869, 0.0866], ["H", "2i", 0.1801, 0.8621, 0.694], ["H", "2i", 0.2557, 0.3242, 0.5499], ["H", "2i", 0.2151, 0.6729, 0.9675], ["H", "2i", 0.2173, 0.3561, 0.3918], ["H", "2i", 0.2766, 0.8561, 0.2475], ["H", "2i", 0.3912, 0.2704, 0.0539], ["H", "2i", 0.371, 0.7964, 0.0566], ["H", "2i", 0.411, 0.3481, 0.7141], ["H", "2i", 0.3458, 0.8593, 0.8532], ["H", "2i", 0.4317, 0.8686, 0.4103], ["Mn", "1a", 0, 0, 0], ["C", "2i", 0.0754, 0.2504, 0.7422], ["C", "2i", 0.0985, 0.765, 0.4384], ["C", "2i", 0.1406, 0.2882, 0.5952], ["C", "2i", 0.1619, 0.8134, 0.2918], ["C", "2i", 0.2275, 0.2998, 0.6863], ["C", "2i", 0.2228, 0.3181, 0.2491], ["C", "2i", 0.2486, 0.8202, 0.382], ["C", "2i", 0.3137, 0.3131, 0.3378], ["C", "2i", 0.3481, 0.2599, 0.1803], ["C", "2i", 0.3463, 0.8112, 0.7106], ["C", "2i", 0.4387, 0.8089, 0.7991], ["C", "2i", 0.468, 0.747, 0.6409], ["O", "2i", 0.08, 0.4442, 0.9068], ["O", "2i", 0.089, 0.0882, 0.8815], ["O", "2i", 0.277, 0.8115, 1], ["O", "2i", 0.4337, 0.3137, 0.8736], ["S", "2i", 0.1797, 0.2768, 0.859]], "relaxed_in": "r²SCAN+rVV10", "starting_structure": "a measured one from the Crystallography Open Database"}, "values": {"anisotropy_constant_MJ_per_m3": 0.0034, "anisotropy_energy_meV_per_magnetic_atom": 0.012, "easy_axis": "[1 −0.55 −0.01]", "hard_axis": "[0.93 1 0.76]", "direction_is_clear_of_the_known_error": false, "spin_magnetisation_T": 0.1}, "ground_state": {"method": "r²SCAN+rVV10", "program": "dft", "energy_above_hull_meV_per_atom": 235, "magnetic_order": "ferromagnetic", "kind_of_order_is_decided_in_this_method": false}, "notes_on_the_results": {"notes": ["Spin–orbit coupling is added to the collinear state by second variation. In r²SCAN the spin moments within atomic spheres are Mn 4.21 μB. Without spin–orbit coupling, and on a rough k-mesh, the gap is about 1.4 eV.", "The easiest direction comes out as [1 −0.55 −0.01]. Spins along [0.78 1 −0.28] cost 0.0125 meV per magnetic atom more, and along [0.93 1 0.76], the hardest, 0.0302. The barrier between the first two is K = 0.0034 MJ/m³. K is less than semilocal functionals usually miss by in an insulator, so which direction is easier isn't settled.", "In meV per magnetic atom, the energy along [0.78 1 −0.28] less that along [1 −0.55 −0.01] is made of +0.0055 from spin–orbit coupling in second variation and +0.0070 from the dipolar fields between the atoms (without a sample's shape). Half the change in each element's spin–orbit energy is N +0.0001, H +0.0000, Mn +0.0095, C −0.0002, O −0.0005, S −0.0035. That splits what two elements cause together equally between them, and would add up to the first part if second order were exact.", "Orbital moments projected on orthogonalised (Löwdin) atomic orbitals are all under 0.002 μB.", "The anisotropy field 2|K|/M would be 0.086 T and the hardness 0.66, but no field, magnetic hardness or energy product is given as a value, since K's sign isn't settled.", "The dipolar part is summed over the spin density of the run without spin–orbit coupling. It leaves out each atom's field on itself, taking an atom to be all the points that lie nearest to it. With touching spheres as the atoms, it would be +0.0085 meV per magnetic atom, in place of +0.0070.", "In its projected form, r²SCAN sees the spin density only along the direction that is being tested, so a tilt of the spins away from that direction has no exchange field.", "The finest k-mesh has 192 points, with a smearing of 0.05 eV. The directions are compared by their free energies at that smearing. The PAW data and the cutoff, of 594 eV, are the defaults of the DFT code.", "The remaining notes are on the crystal's structure and ground state.", "Its volume ends 5% smaller than in the measured structure from which it began. The calculation leaves out thermal and zero-point expansion.", "The magnetic order is undecided, since the lowest states are too close to rank with confidence.", "The gap depends on the order: in r²SCAN+rVV10 and on the same k-points, another state, with opposed spins and no net moment, has a gap that is 0.10 eV wider."]}, "run_times": {"this_property": ["r²SCAN single point (65 atoms, 24 k-points, spin-polarised): 35 s on 8 vCPUs (Intel Xeon).", "NumPy and SciPy, dipolar sum over the spin density: 64 s on 8 vCPUs (Intel Xeon).", "r²SCAN single point with force-theorem magnetic anisotropy, continued from the converged state, 2 runs (65 atoms, 24 k-points, spin-polarised): 98 s and 6.0 min (192-point k-mesh for the non-self-consistent bands) on 8 vCPUs (Intel Xeon).", "Together these used 74 vCPU-minutes."]}}